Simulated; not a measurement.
{"formula": "Sr4FeSbO8", "space_group": "Cmmm", "property": "magnetic ground state among collinear orders", "method": {"name": "r²SCAN+U (U = 2.5 eV on Fe)", "program": "dft", "known_error": "On oxides and halides with a U in our tests, it told rightly whether a magnet has a net moment or is an antiferromagnet in 158 of 184, missed measured ordered moments by 0.3 μB on average, and gave an order to 10 of 11 that really have none. Its competing phases and elements may have used one too. Put on one zero, their energies agreed within 0.13 meV per atom in nine of ten, but about one magnetic run in fifty ended in another state."}, "notes": ["The moments are spins alone, and a site's is that within a sphere whose radius is about 0.4 of its atom's shortest bond.", "A label such as O1 counts that element's sites, in the structure's order.", "The values with spin–orbit coupling rest on a further run, with no atom moved and the spins started along c. All the others leave it out.", "In our tests on oxides, the gap in r²SCAN with a U missed measured ones by 0.5 eV on average, and was about as often too wide as too narrow."], "caution": "Some of these results are doubtful; see the notes after them.", "values": {"magnetic_order": "antiferromagnetic", "kind_of_order_is_decided_in_this_method": true, "net_moment_μB_per_formula_unit": 0.0, "site_moments_μB": {"Fe": [3.98, -3.98], "O1": [0.13, -0.13], "O3": [0.06, -0.06]}, "with_spin_orbit": {"sizes_of_spin_moments_μB": {"Fe": 3.98}}, "without_it_on_the_same_k_points": {"sizes_of_spin_moments_μB": {"Fe": 3.98}}, "list_of_orders": [{"order": "the ground state's order (spins opposed in all of the Fe–Fe pairs at 5.60 Å and half at 6.89 Å)", "energy_meV_per_magnetic_atom": -23}, {"order": "spins opposed in half of the Fe–Fe pairs at 5.60 Å and all at 6.89 Å", "energy_meV_per_magnetic_atom": -11.0}, {"order": "spins opposed in half of the Fe–Fe pairs at 5.60 Å and none at 6.89 Å", "energy_meV_per_magnetic_atom": -10.7}, {"order": "spins opposed in half of the Fe–Fe pairs at 5.60 Å and half at 6.89 Å", "energy_meV_per_magnetic_atom": -10.0}, {"order": "parallel spins", "energy_meV_per_magnetic_atom": 0}]}, "structure": {"cell": {"a": 5.604, "b": 12.591, "c": 5.602}, "sites": [["Sr", "4i", 0, 0.3529, 0], ["Sr", "4j", 0, 0.1445, 0.5], ["Fe", "2a", 0, 0, 0], ["Sb", "2c", 0.5, 0, 0.5], ["O", "4i", 0, 0.161, 0], ["O", "4j", 0, 0.3404, 0.5], ["O", "8o", 0.2523, 0, 0.2543]], "relaxed_in": "r²SCAN+U (U = 2.5 eV on Fe)", "starting_structure": "a guess, made by putting other elements into another crystal's structure, and relaxing or resizing it with learned potentials"}, "ground_state": {"method": "r²SCAN+U", "program": "dft", "energy_above_hull_meV_per_atom": 0}, "notes_on_the_results": {"notes": ["By their coarse meshes of k-points, the list's energies can be several meV off.", "Spins are opposed in all of the Fe–Fe pairs at 5.60 Å and in half at 6.89 Å. The spins form alternating (111) layers, 3.8 Å apart.", "This is the lowest state found from seven collinear starts. The list's distances and energies, per Fe, are from rougher runs with fewer k-points, on the structure relaxed from parallel spins. With the full k-points, and relaxed only where that promised a gain, this state lies 23 meV per Fe below parallel spins. Relaxing this order promised next to no gain, so its structure is the one to which the parallel start relaxed. The list leaves out further states, from −0.7 up."]}}